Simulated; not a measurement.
{"property": "binding of a point defect to a dislocation", "host": "ZnSe", "host_structure": "zinc-blende", "dislocation": "perfect screw dislocation", "burgers_vector": "1/2⟨110⟩, 4.01 Å long", "line": "⟨110⟩", "form": "another bonding, which relaxed from the start 'glide set, reconstructed with a double period'", "defect": "Te in place of Se", "series": ["Substitutes for Se, and its vacancy, at the perfect screw dislocation (glide set) in ZnSe, by defect", "Te in place of Se at the dislocations of ZnSe, by dislocation"], "definition": "The defect's energy in the perfect crystal less that at its best place found at the core, each over the same cell without it, so that a positive value means attraction. The defect is defined by the atoms added and removed, and may take any shape. The main value has the Fermi level at the middle of each method's own gap, and on each side the charge that HSE06 makes stable there, among those found. The cores' own bands keep their filling.", "cell": "A periodic cell of 576 atoms, 16.0 Å long along the line, has two straight dislocations of opposite sign. Each lies 20 Å from the nearest other, and the cell was strained to cancel its mean stress, except along the line. They were begun undissociated, and the cell is too small for widely split partials. One dislocation takes the defect.", "method": "Plane-wave PAW DFT in our DFT code, at 0 K, with no vibrations or spin–orbit coupling. Every run has a cutoff of 330 eV (the middle of its fade, and below the program's default for many elements), with our DFT code's larger frozen core for Se, and Gaussian smearing of 0.01 eV. r²SCAN relaxed the structures, at its own lattice. The values in HSE06 and a dielectric-dependent r²SCAN hybrid (15.6% exact exchange, which is 1/ε∞ in r²SCAN) are single points on those. Each supercell's energy follows our DFT code's search for lower electronic states, magnetic ones included. The reference is a perfect supercell of 576 atoms with the same length along the line. Forces are under 0.02 eV/Å, at the k-point (¼, ¼, ¼). Charged cells have Kumagai and Oba's correction, with r²SCAN's static permittivity (a mean of 9.5), and the two cells are aligned by the potential at the atoms farthest from the cores. A charge counts only where our own test finds its carriers bound to the defect, and not spread through the cell or along a core. A carrier that only a hybrid's own relaxation would trap is missed.", "search": "At the core the learned potential PET-MAD made 56 relaxations, from unlike sites and from random leaps. At each charge of the main search another learned potential relaxed 36 starts. DFT relaxed 21 structures: the lowest of those and some sites picked for their strain or bonding, and at other charges its own lowest and some with a bond opened. The perfect crystal was searched likewise, with 3 in DFT.", "known_errors": "This kind of calculation missed its small check against measurements. In Si, r²SCAN binds neutral O 44% and neutral B 90% more strongly than measured, and neutral Au 53% more weakly, though measurements average over sites. A weaker check of sites, mostly against images of nitride alloys, passed with 9 of 10: in eight cases in GaN, AlN and diamond (four from one experiment) r²SCAN puts the solute on the observed side of the core, as its size alone would, and in GaN it picks the dislocation that gathers more Al, but not the one that gathers more Mg. Binding energies in other hosts, and the charge levels, are unchecked. In 15 repeats, a cell with 1.8 times the atoms changed r²SCAN's binding by 0.025 eV (3%) on average, and by up to 0.08 eV (20%) for a charged dopant in GaAs. In 5, a longer line changed it by 0.016 eV (1%) on average. In 29 random cases, two searches from different seeds, one twice as wide and neither with exchanges of atoms, gave main values within 0.05 eV in 25. For a vacancy and an interstitial in SiC they differed by 0.6 and 0.7 eV (19 and 66%). In 6 cases the energy at some charge differed by over 0.1 eV, so the other charges and the levels are less sure. On 67 bindings in 14 semiconductors, r²SCAN in VASP differed by 0.024 eV (2%) on average, and at most by 0.18 eV (43%), for Cu in InP. That leaves out five in which VASP ended in another spin state, and those in which it gave no value. In 58 tests of r²SCAN, PBEsol and RPBE on small cells, these settings gave forces within 0.5% of those at 600 eV with the default cores.", "charge": {"at_the_core": 0, "in_the_perfect_crystal": 0}, "binding_energy_eV": {"r²SCAN": 0.12, "HSE06": 0.13, "dielectric-dependent r²SCAN hybrid": 0.12}, "agreement": "All find attraction. They span 0.01 eV, or 8% of their mean size.", "by_charge": {"+2": {"r²SCAN at the core": "3 Zn + 1 Se at 2.58–2.79 Å, 0.0 μB", "r²SCAN in the perfect crystal": "leaves holes in a band"}, "+1": {"r²SCAN at the core": "3 Zn at 2.51–2.62 Å, 1.0 μB", "r²SCAN in the perfect crystal": "not calculated"}, "0": {"r²SCAN at the core": "4 Zn at 2.55–2.69 Å, 0.0 μB", "r²SCAN in the perfect crystal": "4 Zn at 2.59 Å, 0.0 μB", "binding_eV": {"r²SCAN": 0.12, "HSE06": 0.13}}, "−2": {"r²SCAN at the core": "leaves electrons in a band", "r²SCAN in the perfect crystal": "leaves electrons in a band"}}, "charge_levels": {"about": "Transitions between the charges that count, in eV above the perfect crystal's valence edge, so with no shallow, hydrogen-like ones. HSE06 has only the charges that r²SCAN makes stable, or nearly so, in or near its gap, at the core or in the crystal. The core's are given only within the window in which the clean core stays neutral, as judged by the clean array's bands and by opening or forming a bond to trap two carriers, with like trials of one. Here it's narrowed by a deeper trap, which separate runs found by relaxing a guest's charged form without the guest.", "r²SCAN": {"crystal's_gap": 1.88, "in_the_perfect_crystal": "none found", "window": [0.12, 1.77], "at_the_core": {"+2/0": 0.19}, "binding_eV_with_the_Fermi_level_at_the_window's_ends": [0.25, 0.12]}, "HSE06": {"crystal's_gap": 2.42, "in_the_perfect_crystal": "none found", "window": [0.4, 2.31], "at_the_core": {"+2/0": 0.56}, "binding_eV_with_the_Fermi_level_at_the_window's_ends": [0.45, 0.13]}}, "by_place": {"about": "r²SCAN's binding at each unlike place that it relaxed, with the charge 0 there and in the perfect crystal.", "columns": ["x from the core's middle (Å)", "y", "the clean site's volume (% over the crystal's)", "nearest atoms", "binding (eV)"], "rows": [[2.6, 2.5, 2.0, "4 Zn at 2.55–2.69 Å", 0.12], [-1.8, -3.9, 2.0, "4 Zn at 2.56–2.65 Å", 0.09], [2.6, 2.5, 2.0, "4 Zn at 2.55–2.78 Å", 0.08], [-0.9, 2.6, 0.6, "4 Zn at 2.62–2.67 Å", 0.05], [-0.9, 2.6, 0.6, "4 Zn at 2.61–2.70 Å", 0.04], [0.5, -0.6, 8.6, "4 Zn at 2.50–2.84 Å", 0.03], [-10.2, 9.2, 0.2, "4 Zn at 2.59–2.60 Å", 0.01, "between the dislocations"], [4.0, -0.7, -2.4, "4 Zn at 2.57–2.72 Å", -0.03]]}, "structures_in_r²SCAN": {"about": "Of the main states. Atoms are given in Å from the guest, with z along the line, and at the core y normal to {111}. The crystal's nearest neighbours are 2.45 Å apart. A Löwdin charge depends on its basis, and suits only a comparison of the two places.", "clean_core": {"period_ang": 4.01, "in_8.01_ang_of_line": {"rings_of_3_4_5_or_7_atoms": {}, "atoms_without_their_four_usual_neighbours": {"Se bonded to 3 Zn": 2, "Zn bonded to 3 Se": 2}}, "shortest_and_longest_bonds_ang": {"Zn–Se": [2.31, 2.59]}, "least_and_greatest_bond_angle_deg": [86, 135]}, "at_the_core": {"ang_from_the_core's_middle": 3.6, "clean_site's_Voronoi_volume_percent_over_the_crystal's": 2.0, "clean_site's_neighbours": {"Zn": 4}, "electron's_potential_energy_at_the_clean_site_over_the_far_atoms'_eV": 0.09, "nearest_atoms": "4 Zn at 2.55–2.69 Å", "ang_off_its_site": 0.04, "host_atoms_that_moved_over_0.3_bonds": 0, "Lowdin_charge_e": -0.94, "moment_added_to_the_cell_muB": 0.0, "atoms": ["Te 0.00 0.00 0.00", "Zn -1.20 0.96 -2.04", "Zn 2.43 0.91 -0.25", "Zn 0.14 -2.55 -0.83", "Zn -1.21 0.97 2.20", "Se 1.43 -3.28 1.13", "Se -3.56 0.29 -1.36", "Se 3.56 0.06 1.72", "Se 0.01 0.01 4.02", "Zn 0.12 -2.43 3.22", "Se -1.20 3.41 -1.84", "Se 0.01 0.01 -4.07", "Se 2.33 3.37 -0.06", "Se -1.89 -3.16 2.05", "Se -1.90 -3.21 -1.97", "Se -1.20 3.42 2.21", "Se 3.56 0.07 -2.32", "Zn -3.66 -2.09 -0.98"]}, "in_the_perfect_crystal": {"nearest_atoms": "4 Zn at 2.59 Å", "ang_off_its_site": 0.0, "host_atoms_that_moved_over_0.3_bonds": 0, "Lowdin_charge_e": -0.96, "moment_added_to_the_cell_muB": 0.0, "relaxation_volume_from_the_cell's_pressure_ang3": 10.8, "atoms": ["Te 0.00 0.00 0.00", "Zn -1.22 0.87 -2.11", "Zn -1.22 0.87 2.11", "Zn 0.00 -2.59 0.00", "Zn 2.44 0.86 0.00", "Se 0.00 0.00 4.04", "Se 0.00 0.00 -4.04", "Se 1.17 -3.31 -2.02", "Se 2.34 3.31 0.00", "Se 3.51 0.00 2.03", "Se 3.51 0.00 -2.03", "Se -2.34 -3.31 0.00", "Se 1.17 -3.31 2.03", "Se -1.17 3.31 -2.02", "Se -1.17 3.31 2.02", "Se -3.51 0.00 -2.02", "Se -3.51 0.00 2.02"]}}, "run_times": ["r²SCAN relaxation of the host alone in the dipole's cell, with a search for lower electronic states, in our DFT code (576 atoms): 44 s on one H100.", "a search of a defect's sites and shapes, with the learned potential PET-MAD, 2 runs (576 atoms): 190 to 258 s each on 16 vCPUs (AMD EPYC, AMD EPYC 9755).", "r²SCAN relaxation of the defect in the dipole's cell, with a search for lower electronic states, in our DFT code, 21 runs (576 atoms): 48 to 118 s each on one H100.", "relaxations with a learned potential, and not DFT, 7 runs (576 atoms): 4 to 14 s each on one shared H100.", "r²SCAN relaxation of the host after the guest has left, in the dipole's cell, with a search for lower electronic states, in our DFT code, 3 runs (576 atoms): 56 to 60 s each on one H100.", "HSE06 single point of the defect in the dipole's cell, with a search for lower electronic states, in our DFT code, 3 runs (576 atoms): 111 to 116 s each on one H100.", "HSE06 single point of the host alone in the dipole's cell, with a search for lower electronic states, in our DFT code (576 atoms): 98 s on one H100.", "r²SCAN relaxation of carriers that the clean core traps, in the dipole's cell, with a search for lower electronic states, in our DFT code, 8 runs (576 atoms): 47 to 140 s each on one H100.", "dielectric-dependent r²SCAN hybrid single point of the defect in the dipole's cell, with a search for lower electronic states, in our DFT code (576 atoms): 152 s on one H100.", "dielectric-dependent r²SCAN hybrid single point of the host alone in the dipole's cell, with a search for lower electronic states, in our DFT code (576 atoms): 144 s on one H100.", "r²SCAN relaxation of the host alone in the perfect supercell, with a search for lower electronic states, in our DFT code (576 atoms): 46 s on one H100.", "r²SCAN relaxation of the defect in the perfect supercell, with a search for lower electronic states, in our DFT code, 3 runs (576 atoms): 48 to 60 s each on one H100.", "HSE06 single point of the defect in the perfect supercell, with a search for lower electronic states, in our DFT code (576 atoms): 115 s on one H100.", "HSE06 single point of the host alone in the perfect supercell, with a search for lower electronic states, in our DFT code (576 atoms): 96 s on one H100.", "dielectric-dependent r²SCAN hybrid single point of the defect in the perfect supercell, with a search for lower electronic states, in our DFT code (576 atoms): 149 s on one H100.", "dielectric-dependent r²SCAN hybrid single point of the host alone in the perfect supercell, with a search for lower electronic states, in our DFT code (576 atoms): 143 s on one H100."]}